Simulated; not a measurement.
{"formula": "C8H10", "space_group": "P2_1/c", "property": "electric field gradients and quadrupole couplings", "method": {"name": "r²SCAN+rVV10", "program": "dft", "known_error": "In our tests on 74 crystals, 83 quadrupole couplings of various elements lay typically 10% from the measured ones, and within 25% four times in five, though small ones can be far off."}, "notes": ["The gradients are for atoms at rest. Vzz is the tensor's principal value of largest size. A coupling is the size of eQVzz/h, for the isotope's tabulated quadrupole moment Q (Stone, IAEA, INDC(NDS)-0833, 2021). A site's number counts its element's sites in the structure's order.", "Our tests had no ²H. Where water or a CH₃, NH₃ or NH₄ group turns, a measured coupling is an average, and can be far smaller.", "The remaining notes are on the crystal's structure and ground state.", "In a crystal of molecules, the gap in r²SCAN+rVV10 was typically 35 to 45% narrower than by G₀W₀ in our tests."], "structure": {"cell": {"a": 5.417, "b": 14.311, "c": 8.666, "beta": 115.91}, "sites": [["C", "4e", 0.012, 0.1162, 0.4154], ["C", "4e", 0.0401, 0.1786, 0.165], ["C", "4e", 0.1549, 0.1654, 0.3416], ["C", "4e", 0.1855, 0.5955, 0.7112], ["C", "4e", 0.2204, 0.6436, 0.4412], ["C", "4e", 0.2481, 0.5817, 0.1885], ["C", "4e", 0.3396, 0.6537, 0.6332], ["C", "4e", 0.3632, 0.5959, 0.3649], ["H", "4e", 0.0252, 0.1205, 0.8341], ["H", "4e", 0.1007, 0.1055, 0.5528], ["H", "4e", 0.1543, 0.2162, 0.1085], ["H", "4e", 0.1769, 0.5217, 0.6768], ["H", "4e", 0.2835, 0.6011, 0.851], ["H", "4e", 0.3346, 0.7271, 0.6676], ["H", "4e", 0.363, 0.5442, 0.1323], ["H", "4e", 0.3569, 0.1937, 0.4219], ["H", "4e", 0.4331, 0.069, 0.0551], ["H", "4e", 0.4448, 0.1324, 0.8111]], "relaxed_in": "r²SCAN+rVV10", "starting_structure": "a measured one from the Crystallography Open Database"}, "values": {"sites": {"C1": {"Vzz_1e21_V_per_m2": 2.82, "asymmetry": 0.15}, "C2": {"Vzz_1e21_V_per_m2": 2.78, "asymmetry": 0.14}, "C3": {"Vzz_1e21_V_per_m2": 2.92, "asymmetry": 0.18}, "C4": {"Vzz_1e21_V_per_m2": 0.72, "asymmetry": 0.25}, "C5": {"Vzz_1e21_V_per_m2": 3.08, "asymmetry": 0.23}, "C6": {"Vzz_1e21_V_per_m2": 2.96, "asymmetry": 0.17}, "C7": {"Vzz_1e21_V_per_m2": -0.72, "asymmetry": 0.64}, "C8": {"Vzz_1e21_V_per_m2": 2.77, "asymmetry": 0.19}, "H1": {"Vzz_1e21_V_per_m2": 2.83, "asymmetry": 0.03, "Vzz_axis": "towards a neighbouring C", "isotope": "2H", "quadrupole_coupling_size_MHz": 0.195, "highest_NQR_line_MHz": 0.148}, "H2": {"Vzz_1e21_V_per_m2": 2.91, "asymmetry": 0.06, "Vzz_axis": "towards a neighbouring C", "isotope": "2H", "quadrupole_coupling_size_MHz": 0.201, "highest_NQR_line_MHz": 0.154}, "H3": {"Vzz_1e21_V_per_m2": 2.88, "asymmetry": 0.06, "Vzz_axis": "towards a neighbouring C", "isotope": "2H", "quadrupole_coupling_size_MHz": 0.199, "highest_NQR_line_MHz": 0.152}, "H4": {"Vzz_1e21_V_per_m2": 2.78, "asymmetry": 0.02, "Vzz_axis": "towards a neighbouring C", "isotope": "2H", "quadrupole_coupling_size_MHz": 0.192, "highest_NQR_line_MHz": 0.145}, "H5": {"Vzz_1e21_V_per_m2": 2.82, "asymmetry": 0.03, "Vzz_axis": "towards a neighbouring C", "isotope": "2H", "quadrupole_coupling_size_MHz": 0.195, "highest_NQR_line_MHz": 0.148}, "H6": {"Vzz_1e21_V_per_m2": 2.69, "asymmetry": 0.02, "Vzz_axis": "towards a neighbouring C", "isotope": "2H", "quadrupole_coupling_size_MHz": 0.186, "highest_NQR_line_MHz": 0.14}, "H7": {"Vzz_1e21_V_per_m2": 2.88, "asymmetry": 0.06, "Vzz_axis": "towards a neighbouring C", "isotope": "2H", "quadrupole_coupling_size_MHz": 0.199, "highest_NQR_line_MHz": 0.152}, "H8": {"Vzz_1e21_V_per_m2": 2.87, "asymmetry": 0.06, "Vzz_axis": "towards a neighbouring C", "isotope": "2H", "quadrupole_coupling_size_MHz": 0.198, "highest_NQR_line_MHz": 0.152}, "H9": {"Vzz_1e21_V_per_m2": 2.86, "asymmetry": 0.07, "Vzz_axis": "towards a neighbouring C", "isotope": "2H", "quadrupole_coupling_size_MHz": 0.198, "highest_NQR_line_MHz": 0.152}, "H10": {"Vzz_1e21_V_per_m2": 2.76, "asymmetry": 0.04, "Vzz_axis": "towards a neighbouring C", "isotope": "2H", "quadrupole_coupling_size_MHz": 0.191, "highest_NQR_line_MHz": 0.145}}}, "ground_state": {"method": "r²SCAN+rVV10", "program": "dft", "energy_above_hull_meV_per_atom": 100, "magnetic_order": "none"}, "notes_on_the_results": {"notes": ["The remaining notes are on the crystal's structure and ground state.", "Its volume ends 9% smaller than in the measured structure from which it began. The calculation leaves out thermal and zero-point expansion."]}, "run_times": {"this_property": ["r²SCAN+rVV10 single point with electric field gradients (72 atoms, 72 k-points): 27 s on 16 vCPUs (Intel Xeon)."]}}